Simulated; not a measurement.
{"formula": "Li2CaLuF8", "space_group": "I-4", "property": "orbital make-up of the electronic states", "method": {"name": "r²SCAN, with Löwdin's projections of the states", "program": "our DFT code", "known_error": "In our tests on 61 crystals, our DFT code and VASP agreed within 0.05 eV on a centre and 1 point on a share nine times in ten, but another choice of orbitals often changes a share by 10 to 60% of itself, and typically moves a centre by 0.1 eV, or by 0.3 for an early metal's d and 0.7 for a metal's p."}, "notes": ["Our DFT code projects the states on free atoms' orbitals, made orthogonal by Löwdin's method, and our own script averages over energy, so counts and shares are approximate.", "A shell's centre is the mean energy of the middle 80% of its filled states, over all its element's atoms, and its marks are the means around their 10% and 90% points. Its count includes its share of the bonds, so a formally empty shell has one too.", "What a shell has below the lowest energy that is counted, as in the 2s bands of N, O and F, is left out, so its count can be short.", "Energies are from the Fermi level, and states are counted down to −12 eV. A shell may have gaps between its marks, so its centre is a mean and needn't be a level. Weight in a distant band can pull a mark far out, and the centre too.", "Densities of states are of both spins, and are converged to about 5%, except beside narrow peaks and in dips. Those at the Fermi level are averaged over about 0.1 eV, so beside a steep edge they take in its tail.", "Most metals' empty p shells aren't projected on, so their neighbours' counts and shares take in part of that weight.", "The empty d shell of Ca is projected on for the shares, and not for the counts.", "The d shells of Ca and Lu are wide enough to take in part of the neighbours' states, so their weight in the filled states and at the Fermi level can be too high.", "r²SCAN puts Lu's filled 4f levels too high, so their centre is too shallow.", "These states are calculated without spin–orbit coupling, which would split Lu 4f.", "The remaining notes are on the crystal's structure and ground state.", "Without a U, r²SCAN can turn an insulating oxide or halide with moments into a metal.", "r²SCAN can give a metal moments that are too large, or that the real one lacks, and can choose the wrong order."], "values": {"filled_shells": {"Lu 5d": {"electrons_per_atom": 1.0, "centre_eV": -2.31, "lower_mark_eV": -2.8, "upper_mark_eV": -1.3}, "Lu 4f": {"electrons_per_atom": 13.9, "centre_eV": -0.87, "lower_mark_eV": -1.7, "upper_mark_eV": -0.4}, "F 2p": {"electrons_per_atom": 5.6, "centre_eV": -1.39, "lower_mark_eV": -2.6, "upper_mark_eV": -0.3}}, "states_at_the_fermi_level_per_eV_per_atom": 0.78, "mean_states_per_eV_per_atom_in_ranges_from_the_fermi_level": {"−1.5 to 0 eV": 1.98, "−0.3 to 0 eV": 1.17, "0 to 0.3 eV": 0.27, "0 to 1.5 eV": 0.055}, "shares_at_the_fermi_level_percent": {"F 2p": 85, "Lu 4f": 14}, "states_at_the_fermi_level_per_eV_per_atom_of_its_element": {"Ca 3d": 0.024, "Lu 5d": 0.018, "Lu 4f": 1.27, "F 2p": 1.0}}, "structure": {"cell": {"a": 5.129, "c": 10.734}, "sites": [["Li", "2a", 0, 0, 0], ["Li", "2c", 0, 0.5, 0.25], ["Ca", "2b", 0, 0, 0.5], ["Lu", "2d", 0, 0.5, 0.75], ["F", "8g", 0.1498, 0.2781, 0.913], ["F", "8g", 0.1711, 0.7799, 0.3263]], "relaxed_in": "r²SCAN", "starting_structure": "a calculated one from the Alexandria database"}, "ground_state": {"method": "r²SCAN", "program": "our DFT code", "energy_above_hull_meV_per_atom": 67, "magnetic_order": "ferromagnetic", "kind_of_order_is_decided_in_this_method": false}, "notes_on_the_results": {"notes": ["Within 1.5 eV of the Fermi level the density of states, per eV and atom and averaged over about 0.1 eV, is highest (3.34) at −0.65 eV. It stays above half of that from −0.97 to −0.28 eV. Within 1.5 eV of the Fermi level it is lowest (0.000) at the upper end of that range.", "The remaining notes are on the crystal's structure and ground state.", "The ground state's Fermi level lies about 0.1 eV below a gap of about 8.7 eV, with 1 hole between them for every 12 atoms."]}, "run_times": {"this_property": ["Our DFT code, r²SCAN single point with density of states, 2 runs (12 atoms, 8×8×8 k-mesh, 14×14×14 k-mesh for the density of states, spin-polarised): 2.1 to 2.2 min each on 16 vCPUs (Intel Xeon).", "Of these, the runs added for the analysis of the shells (methods run: r²SCAN) used 36 vCPU-minutes.", "Of these, the runs added for the analysis of the Fermi level (methods run: r²SCAN) used 33 vCPU-minutes.", "A calculation may also rest on runs that weren't added for it."]}}